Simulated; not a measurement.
{"formula": "Li2InBr3", "space_group": "P-4m2", "property": "electric field gradients and quadrupole couplings", "method": {"name": "r²SCAN+rVV10", "program": "dft", "known_error": "In our tests on 74 crystals, 83 quadrupole couplings of various elements lay typically 10% from the measured ones, and within 25% four times in five, though small ones can be far off."}, "notes": ["The gradients are for atoms at rest. Vzz is the tensor's principal value of largest size. A coupling is the size of eQVzz/h, for the isotope's tabulated quadrupole moment Q (Stone, IAEA, INDC(NDS)-0833, 2021). A site's number counts its element's sites in the structure's order.", "Spin–orbit coupling is left out, which can move the gradients at and beside In. In our tests it moved some heavy elements' by next to nothing, and Bi's in Bi₂Se₃ by over half.", "The remaining notes are on the crystal's structure and ground state.", "The gap of a halide in r²SCAN+rVV10 is typically 25 to 35% too narrow, by our tests."], "caution": "Some of these results are doubtful; see the notes after them.", "structure": {"cell": {"a": 3.993, "c": 9.97}, "sites": [["Li", "2g", 0, 0.5, 0.35], ["In", "1a", 0, 0, 0], ["Br", "1d", 0, 0, 0.5], ["Br", "2f", 0.5, 0.5, 0.1945]], "relaxed_in": "r²SCAN+rVV10", "starting_structure": "a calculated one from the Alexandria database"}, "values": {"sites": {"Li": {"Vzz_1e21_V_per_m2": 0.01, "asymmetry": 0.91, "isotope": "7Li", "quadrupole_coupling_size_MHz": 0.0094, "highest_NQR_line_MHz": 0.0053}, "In": {"Vzz_1e21_V_per_m2": 0.136, "asymmetry": 0.0, "isotope": "115In", "quadrupole_coupling_size_MHz": 2.53, "highest_NQR_line_MHz": 0.422}, "Br1": {"Vzz_1e21_V_per_m2": 1.65, "asymmetry": 0.0, "Vzz_axis": "along c", "isotope": "79Br", "quadrupole_coupling_size_MHz": 12.3, "highest_NQR_line_MHz": 6.16}, "Br2": {"Vzz_1e21_V_per_m2": 5.37, "asymmetry": 0.99, "isotope": "79Br", "quadrupole_coupling_size_MHz": 40.1, "highest_NQR_line_MHz": 23.1}}}, "ground_state": {"method": "r²SCAN+rVV10", "program": "dft", "energy_above_hull_meV_per_atom": 44, "magnetic_order": "none"}, "notes_on_the_results": {"notes": ["By Löwdin's projections, Br1's p orbital along the axis of Vzz holds 1.91 electrons, and the two across it 1.92 each on average; Br2's p orbital along the axis of Vzz holds 1.84 electrons, and the two across it 1.86 each on average. These counts move charge from anions to cations, so they compare only between sites with like neighbours, and to about 0.03 electron. In our tests an imbalance of under 0.2 electron followed the gradient poorly.", "Where the asymmetry is near 1, Vzz's sign and axis say little."]}, "run_times": {"this_property": ["r²SCAN+rVV10 single point with electric field gradients (6 atoms, 256 k-points): 7 s on 4 vCPUs (Intel Xeon).", "r²SCAN+rVV10 single point (6 atoms, 256 k-points): 20 s on 4 vCPUs (Intel Xeon).", "Together these used 1.8 vCPU-minutes."]}}